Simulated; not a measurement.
{"formula": "Hf3Pt2AuZn3", "space_group": "P-62m", "property": "optical response and colour of a metal", "method": {"name": "r²SCAN", "program": "dft", "known_error": "In our tests on 21 metals, its reflectance near 633 nm missed the measured one by 4 percentage points in the median, but by 19 to 28 in copper, TiN and AuAl₂, and in an earlier test by 38 in VN."}, "notes": ["The spectrum is that of independent particles, without local fields or spin–orbit coupling. The free electrons' damping isn't calculated, but taken as 0.1 eV. The transitions between bands are smeared by 0.1 eV, and their lifetimes, which would smooth peaks and dips, are left out.", "A reflectance is a flat surface's at normal incidence, and the colour is that of its mirror reflection in daylight. They and ε are means over polarisations. The film is free-standing and has that mean ε, and the sunlight is AM1.5G. The sphere is far smaller than the wavelength, and a value for a range is a mean over photon energy.", "The lowest plasmon is taken as the first energy at which ε₁ rises through zero with an ε₂ under 2, or under 5 if that zero is sharp. The strongest peak of energy loss can lie far higher. Over 8 eV ε₁ often grazes zero, so the plasmon can be many eV wide, and another zero could have counted. Its energy hasn't been tested against measurement."], "structure": {"cell": {"a": 7.234, "c": 3.425}, "sites": [["Hf", "3f", 0.4014, 0, 0], ["Pt", "2d", "1/3", "2/3", 0.5], ["Au", "1a", 0, 0, 0], ["Zn", "3g", 0.7272, 0, 0.5]], "relaxed_in": "r²SCAN", "starting_structure": "a calculated one from the Open Quantum Materials Database"}, "values": {"unscreened_plasma_energy_of_free_electrons_eV": 3.7, "least_unscreened_plasma_energy_over_polarisations_eV": 2.26, "polarisation_of_plasmon_and_onset": "along c", "lowest_plasmon_eV": 13.64, "interband_onset_eV": null, "reflectance_percent": {"450 nm": 55, "550 nm": 57, "633 nm": 54, "650 nm": 53}, "permittivity_at_633_nm": {"ε1": 9.1, "ε2": 27}, "interband_ε2": {"0.5 eV": 71, "0.75 eV": 34, "1 eV": 27, "1.25 eV": 16, "1.5 eV": 18, "2 eV": 27, "3 eV": 13, "5 eV": 9.8}, "colour_CIELAB": {"L*": 80, "a*": -4, "b*": 2, "C*": 4}, "sunlight_absorbed_by_an_opaque_piece_percent": 44, "daylight_through_a_10_nm_film_percent": 17, "width_of_hyperbolic_range_eV": 0.0, "absorption_of_a_small_sphere_in_water_um2_per_um3": {"400 to 700 nm": 13, "700 to 1350 nm": 5.6}, "mean_interband_ε2_from_800_to_2500_nm": 28}, "ground_state": {"method": "r²SCAN", "program": "dft", "energy_above_hull_meV_per_atom": 0, "magnetic_order": "none"}, "notes_on_the_results": {"notes": ["The free electrons' plasma energy is 3.70 eV (2.3 across c and 5.6 along c). The plasmon is given for light polarised along c, where the crystal conducts best. That polarisation's ε₁ first rises through zero at 1.44 eV, but with an ε₂ of 13 that is too damped to count as a plasmon. The lowest zero that is sharp, or has little loss, is the plasmon at 13.64 eV.", "Up to 8 eV, the mean ε₂ of the transitions between bands has a local peak of 27 at 2.1 eV. For light polarised along c, the ε₂ of the transitions between bands is already over 1 at 0.3 eV, the lowest energy that is looked at, so no onset is given. A clear window, in which it stays under 1 just above the plasmon, is looked for only where the plasmon lies under 5 eV.", "At 633 nm, depending on the polarisation, it reflects 56% across c and 52% along c, a contrast of 4 points.", "Between 0.5 and 5 eV, a small sphere of it in water absorbs with its most prominent peak at 1.32 eV, where its cross-section for each volume is 7.2 μm² per μm³ and ε is −5.2 + 12i for the polarisation that absorbs most. By 5 eV that cross-section has risen further, to 44. The sphere's plasmon needs ε₁ near −3.5 and a small ε₂.", "From 3.26 eV to 3.95 eV, ε₁ is negative for one polarisation and positive for another, and that is the widest of several such stretches. But to count as hyperbolic it has to be larger in size than ε₂ in both, and no such range is 0.05 eV wide. Within that stretch it comes nearest at 3.56 eV, where ε is −1.5 + 11i across c and 3.4 + 11i along c."]}, "run_times": {"this_property": ["r²SCAN single point with independent-particle optics (9 atoms, 468 k-points, 159 bands, k·p interpolation between the k-points): 2.0 min on 4 vCPUs (AMD EPYC)."]}}